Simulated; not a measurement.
{"formula": "Cu2HgGeS4", "space_group": "I-42m", "property": "point defect", "of": {"defect": "Hg on Cu's site"}, "method": {"name": "r²SCAN supercell at one k-point, searched from several starting structures in PBEsol, corrected for its size, and set against HSE06's band edges", "program": "VASP 6.6.1, with our DFT code for the band edges and the permittivity, and pydefect 0.10.1 for the correction", "known_error": "This sort of defect wasn't checked systematically, but donors' levels deeper than 0.1 eV were 0.4 eV from measured ones on average, and anion vacancies' 0.6 eV; formation energies were 0.5 eV off for Schottky and Frenkel pairs, nearly all in halides, and a like calculation of neutral oxygen vacancies was 0.8 eV off."}, "notes": ["A DX centre isn't ruled out, since the search has missed that deep state of charge −1 in other such donors. Only the nearest neighbours are listed, so longer bonds may be left out.", "The remaining notes are on the crystal's structure and ground state.", "The ground state's two gaps alone don't show whether spin–orbit coupling has inverted the bands.", "r²SCAN puts Cu's and Ag's filled d levels too high, so such a compound's gap is typically 0.6 to 1.1 eV too narrow, and can close."], "caution": "Some of these results are doubtful; see the notes after them.", "values": {"host_band_gap_eV": 1.08, "stable_charges": [1, 0], "transition_levels": [{"charges": "+1/0", "above_valence_band_eV": 1.08, "below_conduction_band_eV": 0.01, "kind": "shallow donor"}], "formation_energy_with_fermi_level_at_valence_band_top_eV": {"+1": -0.19, "0": 0.88}, "formation_energy_with_fermi_level_in_mid_gap_eV": 0.35, "growth_for_these_energies": {"favours_the_defect": "most", "chemical_potentials_from_elements_at_0_K_eV": {"Hg": 0.0, "Cu": -0.43}, "in_equilibrium_with": ["elemental Hg", "solid GeS₂ from the Materials Project", "solid HgS from the Materials Project"]}, "opposite_growth": {"chemical_potentials_from_elements_at_0_K_eV": {"Hg": -0.02, "Cu": -0.44}, "in_equilibrium_with": ["solid HgS from the Materials Project", "solid Cu₅Ge₂S₇ (structure by analogy)"], "adds_to_formation_energy_eV": 0.01}}, "structure": {"cell": {"a": 5.507, "c": 10.492}, "sites": [["Cu", "4d", 0, 0.5, 0.25], ["Hg", "2a", 0, 0, 0], ["Ge", "2b", 0, 0, 0.5], ["S", "8i", 0.2251, 0.2251, 0.365]], "relaxed_in": "r²SCAN", "starting_structure": "a measured one from the Crystallography Open Database"}, "ground_state": {"method": "r²SCAN", "program": "our DFT code", "energy_above_hull_meV_per_atom": 0, "magnetic_order": "none"}, "notes_on_the_results": {"notes": ["Charges from +1 to −1 were calculated, in a supercell of 48 atoms whose images lie 10.2 Å apart. There, at one mean-value k-point, away from Γ, VASP relaxed seven defect structures with PBEsol, and then, with r²SCAN, the best at each charge that the defect held. A relaxation stops, often at its first step in the second functional, once it is predicted to gain under 4 meV more in the first or 8 meV in the second, and that gain is counted. One that runs out of steps may have up to 50 meV left. The size correction (after Kumagai and Oba) uses a static permittivity of 12.3 to 15.0 by axis, from our DFT code's perturbation theory with r²SCAN. That functional gives this crystal a direct gap of only 0.31 eV, so the permittivity is a rough one, from a coarse k-mesh that avoids the points of high symmetry.", "Aligned by the mean electrostatic potential, HSE06's valence-band top lies 0.62 eV below r²SCAN's, and its conduction-band bottom 0.14 eV above r²SCAN's, whose gap is 0.33 eV with the supercell's settings. These values leave out spin–orbit coupling, which narrows the ground state's gap by 0.03 eV. Unless it is said below, a deep level stays put while those edges move, so its depth changes by that edge's shift.", "The level (+1/0) is shallow: no deeper state of its electron was found by a search that began in PBEsol, and a hydrogen-like model with a calculated band mass of 0.12 free-electron masses binds it by under 0.01 eV.", "At a charge of +1, it has 4 S at 2.55 Å, where Cu had 4 S at 2.30 Å.", "With the Fermi level less than 0.19 eV above the valence-band top its energy is below zero, so it would form until it had pushed the Fermi level back."]}, "run_times": {"this_property": ["Our DFT code, HSE06 single point with band energies (8 atoms, 5×5×5 k-mesh, bands at 2 k-points): 45 s on 16 vCPUs (AMD EPYC).", "Our DFT code, r²SCAN single point with band energies (8 atoms, 147 k-points, bands at 4 k-points): 6 s on 4 vCPUs (AMD EPYC).", "Our DFT code, r²SCAN DFPT permittivity and Born charges with their ground state (8 atoms, 75 k-points): 5.3 min on 4 vCPUs (AMD EPYC).", "Our DFT code, r²SCAN DFPT Γ-point phonons with their ground state (8 atoms, 75 k-points): 6.4 min on 16 vCPUs (AMD EPYC).", "pydefect, finite-size charge corrections, 7 runs: 2 s each on 4 vCPUs (Intel Xeon), summing to 14 s.", "Its runs, timed or not, include those on the perfect crystal, and any on an element, but not those behind its hull of competing phases."]}}